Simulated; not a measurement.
{"formula": "Cm2GeMoO8", "space_group": "I-4", "property": "band gap", "method": {"name": "HSE06, without phonons or spin–orbit coupling, but for the values that name the coupling", "program": "dft", "known_error": "We have no test on such magnets, and in our tests on four magnetic dioxides of actinides HSE06 missed the measured gap by 0.3 eV on average."}, "notes": ["The least direct gap is taken within one spin.", "HSE06's band edges were sought on its k-mesh, at points where the ground state's bands lie at or near their edges, and where its own levels pointed to a narrower gap. So a place that symmetry doesn't fix is usually taken from those bands, and is only rough.", "That is with the moments along c, and is only an estimate, since a magnet's band edges may be other states in the two methods.", "Coordinates of k are in the reciprocal axes of the conventional cell.", "The remaining notes are on the crystal's structure and ground state.", "Nearly all the compounds of Cm from which the hull is built are copies of like elements' compounds, so a missing competing phase is likelier than usual.", "r²SCAN can choose the wrong magnetic order, or give one to a crystal that really has none."], "values": {"band_gap_eV": 3.71, "gap_type": "indirect", "valence_top_at": "near k = (0.33, 0.28, 1)", "conduction_bottom_at": "zone-boundary point k = (0.5, 0.5, 0)", "least_direct_gap_eV": 3.78, "least_direct_gap_at": "zone-boundary point k = (0.5, 0.5, 0)", "band_gap_with_spin_orbit_eV": 3.13}, "structure": {"cell": {"a": 5.199, "c": 11.376}, "sites": [["Cm", "2a", 0, 0, 0], ["Cm", "2c", 0, 0.5, 0.25], ["Ge", "2b", 0, 0, 0.5], ["Mo", "2d", 0, 0.5, 0.75], ["O", "8g", 0.1479, 0.2466, 0.8305], ["O", "8g", 0.1591, 0.7609, 0.4148]], "relaxed_in": "r²SCAN", "starting_structure": "a guess, made by putting other elements into another crystal's structure, with its cell estimated from like compounds, by learned potentials and a fit to DFT's volumes"}, "ground_state": {"method": "r²SCAN", "program": "dft", "energy_above_hull_meV_per_atom": 0, "band_gap_eV": 2.39, "band_gap_with_spin_orbit_eV": 1.81, "magnetic_order": "ferrimagnetic"}, "notes_on_the_results": {"notes": ["Both edges belong to the spin of the negative moments.", "The gap with spin–orbit coupling is HSE06's, less the 0.58 eV that the coupling takes from the gap in r²SCAN on this structure.", "The remaining notes are on the crystal's structure and ground state.", "Its opposed Cm moments are equal, as in an antiferromagnet, and it counts as ferrimagnetic only because no symmetry relates their sites."]}, "run_times": {"this_property": ["HSE06 single point with band energies (12 atoms, 4×4×4 k-mesh, bands at 4 k-points, spin-polarised): 3.1 min on 16 vCPUs (Intel Xeon)."]}}